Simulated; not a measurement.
{"formula": "Hf6NiGa2", "space_group": "P-62m", "property": "vacancy", "of": {"defect": "Ni vacancy", "charge": 0}, "method": {"name": "r²SCAN supercell, relaxed in a fixed cell", "program": "dft", "known_error": "In 25 pure metals the vacancy's energy was 0.3 eV from the measured one on average and up to 1.1 eV off; no alloy or metallic compound was checked, and of magnetic compounds only two oxides, whose O vacancies were 0.3 and 0.9 eV too high."}, "notes": ["It is in a supercell of 54 atoms that repeats every 10.2 Å.", "In the compound the chemical potential of Ni is at most its element's, and wherever it is lower, the vacancy costs less by as much.", "The values leave out spin–orbit coupling."], "structure": {"cell": {"a": 7.72, "c": 3.343}, "sites": [["Hf", "3f", 0.4018, 0, 0], ["Hf", "3g", 0.7475, 0, 0.5], ["Ni", "1a", 0, 0, 0], ["Ga", "2d", "1/3", "2/3", 0.5]], "relaxed_in": "r²SCAN", "starting_structure": "a calculated one from the Open Quantum Materials Database"}, "values": {"formation_energy_with_its_atom_put_in_its_element_eV": 1.98, "the_same_with_no_atom_moved_eV": 2.2, "element_as": "ferromagnetic fcc Ni (space group Fm-3m)", "change_of_net_moment_muB": 0.0}, "ground_state": {"method": "r²SCAN", "program": "dft", "energy_above_hull_meV_per_atom": 0, "magnetic_order": "none"}, "notes_on_the_results": {"notes": ["Relaxing moves the nearest atoms: 6 Hf by 0.11 Å inwards.", "A learned potential (PET-OMat) gave DFT its first guess, and found no other low minimum by pushing the atoms around this vacancy."]}, "run_times": {"this_property": ["The learned potential PET-OMat, relaxations of a supercell with a vacancy (53 atoms, 1 defect position): 32 s on 16 vCPUs (AMD EPYC).", "r²SCAN relaxation in a fixed cell, 2 runs (3×3×3 k-mesh, 4 steps): 76 s (53 atoms) and 80 s (54 atoms) on 16 vCPUs (AMD EPYC).", "r²SCAN single point, 5 runs: from 56 s (53 atoms, 3×3×3 k-mesh) to 2.8 min (53 atoms, 175 k-points) on 16 vCPUs (AMD EPYC), summing to 8.6 min.", "r²SCAN single point (9 atoms, 162 k-points): 21 s on 4 vCPUs (AMD EPYC).", "Together these used 3.2 vCPU-hours.", "Its runs, timed or not, include those on the perfect crystal, but not any shared ones behind its element's energy."]}}